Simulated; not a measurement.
{"material": "amorphous Y₀.₈Nb₀.₂O₁.₇ on GaN", "family": "amorphous insulators on GaN and silicon carbide", "design": {"channel": "GaN", "host": "Y", "guest": "Nb", "share": 0.2, "nitrogen": 0}, "what": "one periodic stack of amorphous Y₀.₈Nb₀.₂O₁.₇ and GaN(0001), with two interfaces", "formula": "Ga120Nb8Y32H18N120O77", "method": "Quenched from the melt with the learned potential PET-MAD, and partly relaxed in r²SCAN with the channel's inner planes held. The barriers use this stack's line-up, HSE06 edges for the channel, and dielectric-dependent PBE0 edges for the vibrating glass. The channel is two mirrored halves, whose backs are capped with hydrogen and face each other across a gap.", "check_against_measurements": {"summary": "Barriers for holes were compared with 18 photoemission values from three groups, mostly of simple oxides on GaN. A change of insulator within one group's values was 0.63 eV off, against 1.03 eV for predicting no change, but among the metal oxides alone it was hardly better than predicting no change. Barriers for electrons failed the same check (1.6 eV off, no better than no change), and oxynitrides, the interface's own dipole and the other properties are unchecked.", "properties": {"barrier for holes": {"bar": "missed, with an error in a change of 0.63 eV, where 0.5 was allowed and predicting no change gives 1.03", "least_change_taken_as_resolved": "0.65 eV"}}, "failed": {"barrier for electrons": "an error in a change of 1.63 eV, against a bar of 0.50 and 1.60 for predicting no change"}}, "known_limit": "Against 12 measured cases on GaN and SiC, ten of this method's conduction edges were within about 0.8 eV, as often high as low. MgO's was about 3 eV too low, and that of an oxide of Al and Ti 1.5 eV too high. So a change in the barrier for electrons between insulators was no better than predicting none.", "caveats": ["By our own rule, a cell is partly crystallised if its cations' strongest Bragg peak is over half a perfect crystal's. Glassy ones have 0.15 to 0.4 of it, and some lie between.", "The hybrid's gaps of these glasses can miss those of real films by about 2 eV either way. Silica's is 9.9 eV against a measured 8.9 (Afanas'ev and Stesmans, 2000), and MgO's barriers on GaN are 2.3 eV for holes and 0.1 for electrons, against a measured 1.2 and 2.8 (Supardan and colleagues, 2019)."], "quench_ps": 13.8, "partly_crystallised": false, "strongest_bragg_peak_of_the_cations": 0.289, "barriers_ev": {"electrons": 0.951, "holes": 1.498}, "r2scan_gap_at_one_k_point_ev": 2.253, "largest_force_left_ev_angstrom": 0.082, "structure_from_learned_potential": {"lattice_angstrom": [[9.567, 5.524, 0.0], [-9.567, 5.524, 0.0], [0.0, 0.0, 46.582]], "sites_fractional": [["Ga", 0.0009, 0.4994, 0.6035], ["Ga", 0.1627, 0.8331, 0.6024], ["Ga", 0.9994, 0.9985, 0.6017], ["Ga", 0.1639, 0.3309, 0.6018], ["Ga", 0.3283, 0.6585, 0.6014], ["Ga", 0.3266, 0.1626, 0.6048], ["Ga", 0.5031, 0.5066, 0.6013], ["Ga", 0.6665, 0.835, 0.6031], ["Ga", 0.4987, 0.9995, 0.6027], ["Ga", 0.6577, 0.3334, 0.604], ["Ga", 0.8341, 0.6632, 0.5996], ["Ga", 0.827, 0.1674, 0.6031], ["N", 0.1643, 0.666, 0.5886], ["N", 0.332, 0.0001, 0.5891], ["N", 0.1654, 0.1661, 0.5883], ["N", 0.3312, 0.4962, 0.588], ["N", 0.4973, 0.829, 0.5893], ["N", 0.4934, 0.3324, 0.5893], ["N", 0.6701, 0.672, 0.5876], ["N", 0.8311, 0.0021, 0.5894], ["N", 0.6623, 0.1682, 0.5891], ["N", 0.8312, 0.4936, 0.5888], ["N", 0.9985, 0.8321, 0.5877], ["N", 0.9963, 0.3311, 0.5888], ["Ga", 0.1659, 0.6665, 0.5468], ["Ga", 0.3334, 0.0006, 0.5472], ["Ga", 0.1674, 0.1669, 0.5468], ["Ga", 0.333, 0.4992, 0.5463], ["Ga", 0.4999, 0.8328, 0.547], ["Ga", 0.4988, 0.3325, 0.5473], ["Ga", 0.667, 0.6678, 0.5461], ["Ga", 0.8331, 0.0004, 0.5471], ["Ga", 0.6663, 0.1672, 0.5471], ["Ga", 0.833, 0.4981, 0.5468], ["Ga", 0.0003, 0.8336, 0.5462], ["Ga", 0.9993, 0.3329, 0.5469], ["N", 0.0, 0.5, 0.5328], ["N", 0.1667, 0.8333, 0.5328], ["N", 0.0, 0.0, 0.5328], ["N", 0.1667, 0.3333, 0.5328], ["N", 0.3333, 0.6667, 0.5328], ["N", 0.3333, 0.1667, 0.5328], ["N", 0.5, 0.5, 0.5328], ["N", 0.6667, 0.8333, 0.5328], ["N", 0.5, 0.0, 0.5328], ["N", 0.6667, 0.3333, 0.5328], ["N", 0.8333, 0.6667, 0.5328], ["N", 0.8333, 0.1667, 0.5328], ["Ga", 0.0, 0.5, 0.4908], ["Ga", 0.1667, 0.8333, 0.4908], ["Ga", 0.0, 0.0, 0.4908], ["Ga", 0.1667, 0.3333, 0.4908], ["Ga", 0.3333, 0.6667, 0.4908], ["Ga", 0.3333, 0.1667, 0.4908], ["Ga", 0.5, 0.5, 0.4908], ["Ga", 0.6667, 0.8333, 0.4908], ["Ga", 0.5, 0.0, 0.4908], ["Ga", 0.6667, 0.3333, 0.4908], ["Ga", 0.8333, 0.6667, 0.4908], ["Ga", 0.8333, 0.1667, 0.4908], ["N", 0.1667, 0.6667, 0.4771], ["N", 0.3333, 1.0, 0.4771], ["N", 0.1667, 0.1667, 0.4771], ["N", 0.3333, 0.5, 0.4771], ["N", 0.5, 0.8333, 0.4771], ["N", 0.5, 0.3333, 0.4771], ["N", 0.6667, 0.6667, 0.4771], ["N", 0.8333, 1.0, 0.4771], ["N", 0.6667, 0.1667, 0.4771], ["N", 0.8333, 0.5, 0.4771], ["N", 0.0, 0.8333, 0.4771], ["N", 1.0, 0.3333, 0.4771], ["Ga", 0.1667, 0.6667, 0.4351], ["Ga", 0.3333, 1.0, 0.4351], ["Ga", 0.1667, 0.1667, 0.4351], ["Ga", 0.3333, 0.5, 0.4351], ["Ga", 0.5, 0.8333, 0.4351], ["Ga", 0.5, 0.3333, 0.4351], ["Ga", 0.6667, 0.6667, 0.4351], ["Ga", 0.8333, 1.0, 0.4351], ["Ga", 0.6667, 0.1667, 0.4351], ["Ga", 0.8333, 0.5, 0.4351], ["Ga", 0.0, 0.8333, 0.4351], ["Ga", 1.0, 0.3333, 0.4351], ["N", 0.0, 0.5, 0.4213], ["N", 0.1667, 0.8333, 0.4213], ["N", 0.0, 0.0, 0.4213], ["N", 0.1667, 0.3333, 0.4213], ["N", 0.3333, 0.6667, 0.4213], ["N", 0.3333, 0.1667, 0.4213], ["N", 0.5, 0.5, 0.4213], ["N", 0.6667, 0.8333, 0.4213], ["N", 0.5, 0.0, 0.4213], ["N", 0.6667, 0.3333, 0.4213], ["N", 0.8333, 0.6667, 0.4213], ["N", 0.8333, 0.1667, 0.4213], ["Ga", 0.0, 0.5, 0.3793], ["Ga", 0.1667, 0.8333, 0.3793], ["Ga", 0.0, 0.0, 0.3793], ["Ga", 0.1667, 0.3333, 0.3793], ["Ga", 0.3333, 0.6667, 0.3793], ["Ga", 0.3333, 0.1667, 0.3793], ["Ga", 0.5, 0.5, 0.3793], ["Ga", 0.6667, 0.8333, 0.3793], ["Ga", 0.5, 0.0, 0.3793], ["Ga", 0.6667, 0.3333, 0.3793], ["Ga", 0.8333, 0.6667, 0.3793], ["Ga", 0.8333, 0.1667, 0.3793], ["N", 0.1667, 0.6667, 0.3656], ["N", 0.3333, 1.0, 0.3656], ["N", 0.1667, 0.1667, 0.3656], ["N", 0.3333, 0.5, 0.3656], ["N", 0.5, 0.8333, 0.3656], ["N", 0.5, 0.3333, 0.3656], ["N", 0.6667, 0.6667, 0.3656], ["N", 0.8333, 1.0, 0.3656], ["N", 0.6667, 0.1667, 0.3656], ["N", 0.8333, 0.5, 0.3656], ["N", 0.0, 0.8333, 0.3656], ["N", 1.0, 0.3333, 0.3656], ["H", 0.3333, 1.0, 0.3437], ["H", 0.1667, 0.1667, 0.3437], ["H", 0.3333, 0.5, 0.3437], ["H", 0.5, 0.8333, 0.3437], ["H", 0.6667, 0.6667, 0.3437], ["H", 0.6667, 0.1667, 0.3437], ["H", 0.8333, 0.5, 0.3437], ["H", 0.0, 0.8333, 0.3437], ["H", 1.0, 0.3333, 0.3437], ["Ga", 0.009, 0.5047, 0.9999], ["Ga", 0.1726, 0.8345, 0.0002], ["Ga", 0.9986, 0.0045, 1.0], ["Ga", 0.1669, 0.3333, 0.9975], ["Ga", 0.3358, 0.6659, 0.0], ["Ga", 0.327, 0.162, 0.0006], ["Ga", 0.4986, 0.4989, 0.0018], ["Ga", 0.67, 0.8339, 0.0077], ["Ga", 0.5031, 0.003, 0.9995], ["Ga", 0.6681, 0.3392, 0.9986], ["Ga", 0.8426, 0.6711, 0.9984], ["Ga", 0.8325, 0.1785, 0.9985], ["N", 0.1729, 0.67, 0.0144], ["N", 0.3368, 0.999, 0.0144], ["N", 0.1644, 0.169, 0.0141], ["N", 0.3313, 0.4994, 0.0139], ["N", 0.5016, 0.8337, 0.0135], ["N", 0.4985, 0.3311, 0.0136], ["N", 0.6719, 0.6674, 0.0142], ["N", 0.8318, 0.0071, 0.0135], ["N", 0.666, 0.1718, 0.0135], ["N", 0.8379, 0.5022, 0.0129], ["N", 0.0053, 0.8389, 0.0131], ["N", 0.0034, 0.3357, 0.0135], ["Ga", 0.1671, 0.667, 0.0559], ["Ga", 0.3336, 0.9997, 0.0558], ["Ga", 0.1669, 0.1679, 0.0555], ["Ga", 0.3318, 0.4991, 0.0556], ["Ga", 0.4982, 0.8334, 0.0564], ["Ga", 0.5, 0.332, 0.0555], ["Ga", 0.6677, 0.665, 0.0566], ["Ga", 0.8354, 0.0035, 0.0563], ["Ga", 0.6669, 0.1679, 0.0552], ["Ga", 0.8339, 0.4998, 0.055], ["Ga", 0.001, 0.834, 0.0552], ["Ga", 0.0012, 0.3339, 0.0551], ["N", 0.0, 0.5, 0.0695], ["N", 0.1667, 0.8333, 0.0695], ["N", 0.0, 0.0, 0.0695], ["N", 0.1667, 0.3333, 0.0695], ["N", 0.3333, 0.6667, 0.0695], ["N", 0.3333, 0.1667, 0.0695], ["N", 0.5, 0.5, 0.0695], ["N", 0.6667, 0.8333, 0.0695], ["N", 0.5, 0.0, 0.0695], ["N", 0.6667, 0.3333, 0.0695], ["N", 0.8333, 0.6667, 0.0695], ["N", 0.8333, 0.1667, 0.0695], ["Ga", 0.0, 0.5, 0.1115], ["Ga", 0.1667, 0.8333, 0.1115], ["Ga", 0.0, 0.0, 0.1115], ["Ga", 0.1667, 0.3333, 0.1115], ["Ga", 0.3333, 0.6667, 0.1115], ["Ga", 0.3333, 0.1667, 0.1115], ["Ga", 0.5, 0.5, 0.1115], ["Ga", 0.6667, 0.8333, 0.1115], ["Ga", 0.5, 0.0, 0.1115], ["Ga", 0.6667, 0.3333, 0.1115], ["Ga", 0.8333, 0.6667, 0.1115], ["Ga", 0.8333, 0.1667, 0.1115], ["N", 0.1667, 0.6667, 0.1253], ["N", 0.3333, 1.0, 0.1253], ["N", 0.1667, 0.1667, 0.1253], ["N", 0.3333, 0.5, 0.1253], ["N", 0.5, 0.8333, 0.1253], ["N", 0.5, 0.3333, 0.1253], ["N", 0.6667, 0.6667, 0.1253], ["N", 0.8333, 1.0, 0.1253], ["N", 0.6667, 0.1667, 0.1253], ["N", 0.8333, 0.5, 0.1253], ["N", 0.0, 0.8333, 0.1253], ["N", 1.0, 0.3333, 0.1253], ["Ga", 0.1667, 0.6667, 0.1673], ["Ga", 0.3333, 1.0, 0.1673], ["Ga", 0.1667, 0.1667, 0.1673], ["Ga", 0.3333, 0.5, 0.1673], ["Ga", 0.5, 0.8333, 0.1673], ["Ga", 0.5, 0.3333, 0.1673], ["Ga", 0.6667, 0.6667, 0.1673], ["Ga", 0.8333, 1.0, 0.1673], ["Ga", 0.6667, 0.1667, 0.1673], ["Ga", 0.8333, 0.5, 0.1673], ["Ga", 0.0, 0.8333, 0.1673], ["Ga", 1.0, 0.3333, 0.1673], ["N", 0.0, 0.5, 0.181], ["N", 0.1667, 0.8333, 0.181], ["N", 0.0, 0.0, 0.181], ["N", 0.1667, 0.3333, 0.181], ["N", 0.3333, 0.6667, 0.181], ["N", 0.3333, 0.1667, 0.181], ["N", 0.5, 0.5, 0.181], ["N", 0.6667, 0.8333, 0.181], ["N", 0.5, 0.0, 0.181], ["N", 0.6667, 0.3333, 0.181], ["N", 0.8333, 0.6667, 0.181], ["N", 0.8333, 0.1667, 0.181], ["Ga", 0.0, 0.5, 0.223], ["Ga", 0.1667, 0.8333, 0.223], ["Ga", 0.0, 0.0, 0.223], ["Ga", 0.1667, 0.3333, 0.223], ["Ga", 0.3333, 0.6667, 0.223], ["Ga", 0.3333, 0.1667, 0.223], ["Ga", 0.5, 0.5, 0.223], ["Ga", 0.6667, 0.8333, 0.223], ["Ga", 0.5, 0.0, 0.223], ["Ga", 0.6667, 0.3333, 0.223], ["Ga", 0.8333, 0.6667, 0.223], ["Ga", 0.8333, 0.1667, 0.223], ["N", 0.1667, 0.6667, 0.2368], ["N", 0.3333, 1.0, 0.2368], ["N", 0.1667, 0.1667, 0.2368], ["N", 0.3333, 0.5, 0.2368], ["N", 0.5, 0.8333, 0.2368], ["N", 0.5, 0.3333, 0.2368], ["N", 0.6667, 0.6667, 0.2368], ["N", 0.8333, 1.0, 0.2368], ["N", 0.6667, 0.1667, 0.2368], ["N", 0.8333, 0.5, 0.2368], ["N", 0.0, 0.8333, 0.2368], ["N", 1.0, 0.3333, 0.2368], ["H", 0.3333, 1.0, 0.2587], ["H", 0.1667, 0.1667, 0.2587], ["H", 0.3333, 0.5, 0.2587], ["H", 0.5, 0.8333, 0.2587], ["H", 0.6667, 0.6667, 0.2587], ["H", 0.6667, 0.1667, 0.2587], ["H", 0.8333, 0.5, 0.2587], ["H", 0.0, 0.8333, 0.2587], ["H", 1.0, 0.3333, 0.2587], ["O", 0.2967, 0.6238, 0.6412], ["Y", 0.8125, 0.3467, 0.6662], ["O", 0.6752, 0.9729, 0.7957], ["O", 0.5696, 0.6859, 0.8588], ["O", 0.3724, 0.6799, 0.7537], ["O", 0.5733, 0.1032, 0.9005], ["O", 0.4715, 0.8031, 0.6971], ["O", 0.3145, 0.1605, 0.6445], ["O", 0.8797, 0.8206, 0.6832], ["O", 0.3463, 0.6727, 0.9591], ["O", 0.2655, 0.1065, 0.7632], ["O", 0.5585, 0.9431, 0.8535], ["O", 0.3359, 0.9598, 0.6986], ["Y", 0.5611, 0.9019, 0.9253], ["O", 0.1811, 0.8163, 0.9601], ["Y", 0.0955, 0.427, 0.8689], ["O", 0.6063, 0.7158, 0.9189], ["O", 0.6853, 0.8388, 0.6445], ["Y", 0.8467, 0.7674, 0.8104], ["O", 0.1753, 0.7954, 0.7717], ["O", 0.3311, 0.161, 0.8579], ["Y", 0.1021, 0.9432, 0.9371], ["O", 0.2048, 0.5437, 0.9102], ["O", 0.5055, 0.9778, 0.6415], ["Y", 0.148, 0.9771, 0.6734], ["Y", 0.9049, 0.4122, 0.8125], ["Y", 0.6433, 0.9929, 0.6767], ["O", 0.176, 0.2746, 0.805], ["O", 0.8244, 0.6399, 0.6392], ["O", 0.8293, 0.685, 0.8551], ["O", 0.652, 0.7969, 0.7407], ["Y", 0.7569, 0.1504, 0.8712], ["Nb", 0.5946, 0.8155, 0.8324], ["O", 0.0934, 0.8974, 0.725], ["Nb", 0.9794, 0.6817, 0.8772], ["O", 0.1372, 0.5419, 0.815], ["O", 0.4234, 0.2746, 0.7091], ["Y", 0.4973, 0.1468, 0.726], ["O", 0.4976, 0.3758, 0.8175], ["Y", 0.4575, 0.3537, 0.6655], ["O", 0.954, 0.8147, 0.9013], ["Y", 0.6717, 0.4451, 0.8502], ["O", 0.4193, 0.4591, 0.7555], ["Y", 0.3819, 0.9878, 0.872], ["O", 0.2504, 0.3654, 0.8812], ["O", 0.1863, 0.6347, 0.6938], ["Y", 0.9508, 0.1244, 0.803], ["Y", 0.4799, 0.1651, 0.9377], ["O", 0.9413, 0.5133, 0.8571], ["Y", 0.5963, 0.4616, 0.7781], ["O", 0.9019, 0.7939, 0.7648], ["Y", 0.2993, 0.1727, 0.8113], ["O", 0.8274, 0.05, 0.7026], ["O", 0.7737, 0.0064, 0.9039], ["Y", 0.9144, 0.2321, 0.7351], ["O", 0.9415, 0.2554, 0.8403], ["O", 0.1497, 0.3348, 0.6417], ["O", 0.9739, 0.0072, 0.9611], ["O", 0.0472, 0.5281, 0.9609], ["Nb", 0.7245, 0.6991, 0.6607], ["O", 0.0958, 0.1092, 0.9063], ["O", 0.8509, 0.2468, 0.7807], ["O", 0.5338, 0.5438, 0.6398], ["Y", 0.3235, 0.8132, 0.6618], ["Y", 0.2422, 0.776, 0.8148], ["O", 0.1293, 0.3771, 0.7479], ["Nb", 0.1039, 0.9176, 0.7648], ["O", 0.0141, 0.0051, 0.6404], ["O", 0.9989, 0.3443, 0.6902], ["O", 0.496, 0.5072, 0.9634], ["O", 0.9772, 0.0848, 0.7559], ["Y", 0.7733, 0.8228, 0.8858], ["O", 0.2964, 0.4437, 0.6906], ["Y", 0.2585, 0.4795, 0.7837], ["O", 0.2956, 0.1154, 0.9629], ["Y", 0.4644, 0.6119, 0.7156], ["O", 0.0318, 0.6322, 0.9123], ["O", 0.1052, 0.1215, 0.6985], ["O", 0.4324, 0.3363, 0.9149], ["O", 0.687, 0.199, 0.702], ["Y", 0.2834, 0.7904, 0.7288], ["Nb", 0.5533, 0.8273, 0.7689], ["Y", 0.6697, 0.5601, 0.9348], ["O", 0.4968, 0.9593, 0.7555], ["O", 0.7513, 0.4896, 0.8982], ["Nb", 0.2065, 0.6838, 0.9349], ["O", 0.8008, 0.9216, 0.8384], ["Nb", 0.1662, 0.4824, 0.6694], ["O", 0.6906, 0.263, 0.8365], ["Y", 0.2372, 0.2574, 0.7322], ["O", 0.6319, 0.716, 0.7974], ["O", 0.295, 0.0498, 0.9079], ["Y", 0.9849, 0.1486, 0.6654], ["Y", 0.3425, 0.4818, 0.9318], ["O", 0.8512, 0.6746, 0.9596], ["O", 0.3435, 0.825, 0.9099], ["O", 0.1681, 0.3309, 0.9576], ["Y", 0.8803, 0.9079, 0.7247], ["O", 0.6226, 0.5838, 0.6923], ["O", 0.5217, 0.0069, 0.9604], ["Y", 0.8664, 0.4154, 0.9327], ["O", 0.1635, 0.8376, 0.6418], ["O", 0.1572, 0.7936, 0.8584], ["Nb", 0.2772, 0.215, 0.8913], ["O", 0.7906, 0.5381, 0.8062], ["O", 0.6653, 0.356, 0.958], ["Y", 0.5923, 0.1217, 0.798], ["O", 0.4255, 0.7524, 0.8073], ["O", 0.0652, 0.9647, 0.8051], ["O", 0.6374, 0.3357, 0.6439], ["O", 0.3808, 0.0077, 0.8189], ["O", 0.0083, 0.4867, 0.6433], ["O", 0.8091, 0.1668, 0.6439], ["Y", 0.968, 0.1687, 0.9335], ["O", 0.8396, 0.22, 0.96], ["O", 0.9276, 0.3053, 0.9006], ["O", 0.5811, 0.2629, 0.7671]]}, "structure_after_r2scan": {"lattice_angstrom": [[9.567, 5.524, 0.0], [-9.567, 5.524, 0.0], [0.0, 0.0, 46.582]], "sites_fractional": [["Ga", 0.9998, 0.4977, 0.6036], ["Ga", 0.1625, 0.8347, 0.6031], ["Ga", 0.0003, 0.9969, 0.6032], ["Ga", 0.1594, 0.3253, 0.6023], ["Ga", 0.3267, 0.6532, 0.6007], ["Ga", 0.3285, 0.1638, 0.6034], ["Ga", 0.5005, 0.5032, 0.601], ["Ga", 0.6649, 0.8325, 0.6027], ["Ga", 0.4967, 0.9956, 0.6025], ["Ga", 0.6577, 0.3309, 0.6036], ["Ga", 0.832, 0.6622, 0.6004], ["Ga", 0.8242, 0.166, 0.6038], ["N", 0.1641, 0.6662, 0.5893], ["N", 0.3315, 0.9991, 0.5889], ["N", 0.1638, 0.1633, 0.5883], ["N", 0.3275, 0.4901, 0.5878], ["N", 0.495, 0.8251, 0.5889], ["N", 0.4951, 0.3322, 0.5888], ["N", 0.668, 0.669, 0.5875], ["N", 0.8319, 0.0018, 0.5901], ["N", 0.6603, 0.1652, 0.5891], ["N", 0.8307, 0.4936, 0.5892], ["N", 0.9972, 0.8306, 0.5883], ["N", 0.9943, 0.3293, 0.589], ["Ga", 0.1658, 0.6669, 0.547], ["Ga", 0.3332, 0.0003, 0.5471], ["Ga", 0.1667, 0.1665, 0.5468], ["Ga", 0.3324, 0.4981, 0.5462], ["Ga", 0.4997, 0.8324, 0.5468], ["Ga", 0.4993, 0.3327, 0.5469], ["Ga", 0.667, 0.6675, 0.5462], ["Ga", 0.8337, 0.0008, 0.5475], ["Ga", 0.6661, 0.1668, 0.5471], ["Ga", 0.833, 0.4984, 0.547], ["Ga", 0.0001, 0.8336, 0.5466], ["Ga", 0.999, 0.3326, 0.5471], ["N", 0.0, 0.5, 0.5328], ["N", 0.1667, 0.8333, 0.5328], ["N", 0.0, 0.0, 0.5328], ["N", 0.1667, 0.3333, 0.5328], ["N", 0.3333, 0.6667, 0.5328], ["N", 0.3333, 0.1667, 0.5328], ["N", 0.5, 0.5, 0.5328], ["N", 0.6667, 0.8333, 0.5328], ["N", 0.5, 0.0, 0.5328], ["N", 0.6667, 0.3333, 0.5328], ["N", 0.8333, 0.6667, 0.5328], ["N", 0.8333, 0.1667, 0.5328], ["Ga", 0.0, 0.5, 0.4908], ["Ga", 0.1667, 0.8333, 0.4908], ["Ga", 0.0, 0.0, 0.4908], ["Ga", 0.1667, 0.3333, 0.4908], ["Ga", 0.3333, 0.6667, 0.4908], ["Ga", 0.3333, 0.1667, 0.4908], ["Ga", 0.5, 0.5, 0.4908], ["Ga", 0.6667, 0.8333, 0.4908], ["Ga", 0.5, 0.0, 0.4908], ["Ga", 0.6667, 0.3333, 0.4908], ["Ga", 0.8333, 0.6667, 0.4908], ["Ga", 0.8333, 0.1667, 0.4908], ["N", 0.1667, 0.6667, 0.4771], ["N", 0.3333, 1.0, 0.4771], ["N", 0.1667, 0.1667, 0.4771], ["N", 0.3333, 0.5, 0.4771], ["N", 0.5, 0.8333, 0.4771], ["N", 0.5, 0.3333, 0.4771], ["N", 0.6667, 0.6667, 0.4771], ["N", 0.8333, 1.0, 0.4771], ["N", 0.6667, 0.1667, 0.4771], ["N", 0.8333, 0.5, 0.4771], ["N", 0.0, 0.8333, 0.4771], ["N", 1.0, 0.3333, 0.4771], ["Ga", 0.1667, 0.6667, 0.4351], ["Ga", 0.3333, 1.0, 0.4351], ["Ga", 0.1667, 0.1667, 0.4351], ["Ga", 0.3333, 0.5, 0.4351], ["Ga", 0.5, 0.8333, 0.4351], ["Ga", 0.5, 0.3333, 0.4351], ["Ga", 0.6667, 0.6667, 0.4351], ["Ga", 0.8333, 1.0, 0.4351], ["Ga", 0.6667, 0.1667, 0.4351], ["Ga", 0.8333, 0.5, 0.4351], ["Ga", 0.0, 0.8333, 0.4351], ["Ga", 1.0, 0.3333, 0.4351], ["N", 0.0, 0.5, 0.4213], ["N", 0.1667, 0.8333, 0.4213], ["N", 0.0, 0.0, 0.4213], ["N", 0.1667, 0.3333, 0.4213], ["N", 0.3333, 0.6667, 0.4213], ["N", 0.3333, 0.1667, 0.4213], ["N", 0.5, 0.5, 0.4213], ["N", 0.6667, 0.8333, 0.4213], ["N", 0.5, 0.0, 0.4213], ["N", 0.6667, 0.3333, 0.4213], ["N", 0.8333, 0.6667, 0.4213], ["N", 0.8333, 0.1667, 0.4213], ["Ga", 0.0, 0.5, 0.3793], ["Ga", 0.1667, 0.8333, 0.3793], ["Ga", 0.0, 0.0, 0.3793], ["Ga", 0.1667, 0.3333, 0.3793], ["Ga", 0.3333, 0.6667, 0.3793], ["Ga", 0.3333, 0.1667, 0.3793], ["Ga", 0.5, 0.5, 0.3793], ["Ga", 0.6667, 0.8333, 0.3793], ["Ga", 0.5, 0.0, 0.3793], ["Ga", 0.6667, 0.3333, 0.3793], ["Ga", 0.8333, 0.6667, 0.3793], ["Ga", 0.8333, 0.1667, 0.3793], ["N", 0.1667, 0.6667, 0.3656], ["N", 0.3333, 1.0, 0.3656], ["N", 0.1667, 0.1667, 0.3656], ["N", 0.3333, 0.5, 0.3656], ["N", 0.5, 0.8333, 0.3656], ["N", 0.5, 0.3333, 0.3656], ["N", 0.6667, 0.6667, 0.3656], ["N", 0.8333, 1.0, 0.3656], ["N", 0.6667, 0.1667, 0.3656], ["N", 0.8333, 0.5, 0.3656], ["N", 0.0, 0.8333, 0.3656], ["N", 1.0, 0.3333, 0.3656], ["H", 0.3333, 1.0, 0.3437], ["H", 0.1667, 0.1667, 0.3437], ["H", 0.3333, 0.5, 0.3437], ["H", 0.5, 0.8333, 0.3437], ["H", 0.6667, 0.6667, 0.3437], ["H", 0.6667, 0.1667, 0.3437], ["H", 0.8333, 0.5, 0.3437], ["H", 0.0, 0.8333, 0.3437], ["H", 1.0, 0.3333, 0.3437], ["Ga", 0.012, 0.5056, 0.9998], ["Ga", 0.1761, 0.8353, 0.0001], ["Ga", 0.9993, 0.0073, 0.9997], ["Ga", 0.1666, 0.3327, 0.9981], ["Ga", 0.3369, 0.6662, 0.9998], ["Ga", 0.3257, 0.1612, 0.0002], ["Ga", 0.5012, 0.4996, 0.9991], ["Ga", 0.6708, 0.8352, 0.0072], ["Ga", 0.5049, 0.0061, 0.9989], ["Ga", 0.6678, 0.3386, 0.9984], ["Ga", 0.8461, 0.6727, 0.9995], ["Ga", 0.8343, 0.1784, 0.9978], ["N", 0.1749, 0.6706, 0.0146], ["N", 0.3385, 0.0006, 0.0143], ["N", 0.165, 0.1694, 0.0143], ["N", 0.335, 0.5, 0.0131], ["N", 0.5024, 0.8353, 0.0131], ["N", 0.4984, 0.3322, 0.0129], ["N", 0.6727, 0.6676, 0.0134], ["N", 0.8326, 0.0079, 0.0136], ["N", 0.6686, 0.173, 0.0134], ["N", 0.8395, 0.5021, 0.0128], ["N", 0.0093, 0.8422, 0.0131], ["N", 0.0041, 0.336, 0.0136], ["Ga", 0.1673, 0.6671, 0.0559], ["Ga", 0.3339, 0.0001, 0.0557], ["Ga", 0.1669, 0.1678, 0.0556], ["Ga", 0.3327, 0.4991, 0.0551], ["Ga", 0.4981, 0.8338, 0.0561], ["Ga", 0.4998, 0.3325, 0.055], ["Ga", 0.6673, 0.6646, 0.0562], ["Ga", 0.8354, 0.0037, 0.0562], ["Ga", 0.6672, 0.168, 0.055], ["Ga", 0.834, 0.4993, 0.055], ["Ga", 0.002, 0.835, 0.0552], ["Ga", 0.0009, 0.3337, 0.0552], ["N", 0.0, 0.5, 0.0695], ["N", 0.1667, 0.8333, 0.0695], ["N", 0.0, 0.0, 0.0695], ["N", 0.1667, 0.3333, 0.0695], ["N", 0.3333, 0.6667, 0.0695], ["N", 0.3333, 0.1667, 0.0695], ["N", 0.5, 0.5, 0.0695], ["N", 0.6667, 0.8333, 0.0695], ["N", 0.5, 0.0, 0.0695], ["N", 0.6667, 0.3333, 0.0695], ["N", 0.8333, 0.6667, 0.0695], ["N", 0.8333, 0.1667, 0.0695], ["Ga", 0.0, 0.5, 0.1115], ["Ga", 0.1667, 0.8333, 0.1115], ["Ga", 0.0, 0.0, 0.1115], ["Ga", 0.1667, 0.3333, 0.1115], ["Ga", 0.3333, 0.6667, 0.1115], ["Ga", 0.3333, 0.1667, 0.1115], ["Ga", 0.5, 0.5, 0.1115], ["Ga", 0.6667, 0.8333, 0.1115], ["Ga", 0.5, 0.0, 0.1115], ["Ga", 0.6667, 0.3333, 0.1115], ["Ga", 0.8333, 0.6667, 0.1115], ["Ga", 0.8333, 0.1667, 0.1115], ["N", 0.1667, 0.6667, 0.1253], ["N", 0.3333, 1.0, 0.1253], ["N", 0.1667, 0.1667, 0.1253], ["N", 0.3333, 0.5, 0.1253], ["N", 0.5, 0.8333, 0.1253], ["N", 0.5, 0.3333, 0.1253], ["N", 0.6667, 0.6667, 0.1253], ["N", 0.8333, 1.0, 0.1253], ["N", 0.6667, 0.1667, 0.1253], ["N", 0.8333, 0.5, 0.1253], ["N", 0.0, 0.8333, 0.1253], ["N", 1.0, 0.3333, 0.1253], ["Ga", 0.1667, 0.6667, 0.1673], ["Ga", 0.3333, 1.0, 0.1673], ["Ga", 0.1667, 0.1667, 0.1673], ["Ga", 0.3333, 0.5, 0.1673], ["Ga", 0.5, 0.8333, 0.1673], ["Ga", 0.5, 0.3333, 0.1673], ["Ga", 0.6667, 0.6667, 0.1673], ["Ga", 0.8333, 1.0, 0.1673], ["Ga", 0.6667, 0.1667, 0.1673], ["Ga", 0.8333, 0.5, 0.1673], ["Ga", 0.0, 0.8333, 0.1673], ["Ga", 1.0, 0.3333, 0.1673], ["N", 0.0, 0.5, 0.181], ["N", 0.1667, 0.8333, 0.181], ["N", 0.0, 0.0, 0.181], ["N", 0.1667, 0.3333, 0.181], ["N", 0.3333, 0.6667, 0.181], ["N", 0.3333, 0.1667, 0.181], ["N", 0.5, 0.5, 0.181], ["N", 0.6667, 0.8333, 0.181], ["N", 0.5, 0.0, 0.181], ["N", 0.6667, 0.3333, 0.181], ["N", 0.8333, 0.6667, 0.181], ["N", 0.8333, 0.1667, 0.181], ["Ga", 0.0, 0.5, 0.223], ["Ga", 0.1667, 0.8333, 0.223], ["Ga", 0.0, 0.0, 0.223], ["Ga", 0.1667, 0.3333, 0.223], ["Ga", 0.3333, 0.6667, 0.223], ["Ga", 0.3333, 0.1667, 0.223], ["Ga", 0.5, 0.5, 0.223], ["Ga", 0.6667, 0.8333, 0.223], ["Ga", 0.5, 0.0, 0.223], ["Ga", 0.6667, 0.3333, 0.223], ["Ga", 0.8333, 0.6667, 0.223], ["Ga", 0.8333, 0.1667, 0.223], ["N", 0.1667, 0.6667, 0.2368], ["N", 0.3333, 1.0, 0.2368], ["N", 0.1667, 0.1667, 0.2368], ["N", 0.3333, 0.5, 0.2368], ["N", 0.5, 0.8333, 0.2368], ["N", 0.5, 0.3333, 0.2368], ["N", 0.6667, 0.6667, 0.2368], ["N", 0.8333, 1.0, 0.2368], ["N", 0.6667, 0.1667, 0.2368], ["N", 0.8333, 0.5, 0.2368], ["N", 0.0, 0.8333, 0.2368], ["N", 1.0, 0.3333, 0.2368], ["H", 0.3333, 1.0, 0.2587], ["H", 0.1667, 0.1667, 0.2587], ["H", 0.3333, 0.5, 0.2587], ["H", 0.5, 0.8333, 0.2587], ["H", 0.6667, 0.6667, 0.2587], ["H", 0.6667, 0.1667, 0.2587], ["H", 0.8333, 0.5, 0.2587], ["H", 0.0, 0.8333, 0.2587], ["H", 1.0, 0.3333, 0.2587], ["O", 0.29, 0.6036, 0.6402], ["Y", 0.815, 0.353, 0.6669], ["O", 0.6809, 0.9764, 0.7938], ["O", 0.5931, 0.7167, 0.8602], ["O", 0.37, 0.6718, 0.7542], ["O", 0.5594, 0.1102, 0.8994], ["O", 0.4665, 0.784, 0.6956], ["O", 0.3234, 0.1698, 0.6429], ["O", 0.8427, 0.8152, 0.6862], ["O", 0.3483, 0.6676, 0.9593], ["O", 0.2372, 0.0845, 0.7608], ["O", 0.5841, 0.9731, 0.8494], ["O", 0.3828, 0.9709, 0.6966], ["Y", 0.5738, 0.9195, 0.925], ["O", 0.1878, 0.8147, 0.9602], ["Y", 0.0903, 0.4338, 0.8706], ["O", 0.6451, 0.7604, 0.9195], ["O", 0.68, 0.8324, 0.643], ["Y", 0.859, 0.7711, 0.8092], ["O", 0.1839, 0.7687, 0.7682], ["O", 0.2787, 0.1367, 0.8556], ["Y", 0.0752, 0.9147, 0.9395], ["O", 0.2318, 0.5585, 0.9079], ["O", 0.4969, 0.9662, 0.641], ["Y", 0.1832, 0.0077, 0.674], ["Y", 0.8987, 0.4224, 0.8132], ["Y", 0.6061, 0.005, 0.6817], ["O", 0.1659, 0.2571, 0.8016], ["O", 0.8209, 0.6467, 0.6402], ["O", 0.8384, 0.6983, 0.8546], ["O", 0.643, 0.7879, 0.7416], ["Y", 0.7505, 0.1777, 0.8721], ["Nb", 0.6085, 0.8303, 0.831], ["O", 0.1286, 0.8667, 0.7212], ["Nb", 0.9696, 0.6736, 0.8787], ["O", 0.1328, 0.5445, 0.8164], ["O", 0.3685, 0.2254, 0.7058], ["Y", 0.4776, 0.1471, 0.73], ["O", 0.4822, 0.3873, 0.8221], ["Y", 0.4681, 0.3521, 0.6665], ["O", 0.9168, 0.7744, 0.9063], ["Y", 0.6662, 0.4585, 0.8518], ["O", 0.401, 0.4407, 0.7556], ["Y", 0.3718, 0.9818, 0.8723], ["O", 0.1727, 0.3106, 0.8929], ["O", 0.1813, 0.6232, 0.6918], ["Y", 0.9322, 0.1355, 0.8023], ["Y", 0.4708, 0.1725, 0.9368], ["O", 0.9278, 0.5082, 0.8581], ["Y", 0.5778, 0.4679, 0.7826], ["O", 0.9119, 0.8074, 0.7616], ["Y", 0.3077, 0.1709, 0.808], ["O", 0.798, 0.052, 0.704], ["O", 0.7769, 0.0337, 0.9016], ["Y", 0.8894, 0.2401, 0.7351], ["O", 0.9338, 0.265, 0.8402], ["O", 0.1298, 0.3125, 0.6422], ["O", 0.9717, 0.0108, 0.961], ["O", 0.0529, 0.5258, 0.961], ["Nb", 0.7091, 0.6932, 0.6612], ["O", 0.0428, 0.0457, 0.903], ["O", 0.8262, 0.2544, 0.7816], ["O", 0.5237, 0.5339, 0.6398], ["Y", 0.3139, 0.7918, 0.6594], ["Y", 0.2266, 0.782, 0.8144], ["O", 0.1097, 0.3815, 0.749], ["Nb", 0.1086, 0.8879, 0.7607], ["O", 0.0215, 0.0031, 0.642], ["O", 0.9898, 0.3314, 0.6901], ["O", 0.5091, 0.5124, 0.9601], ["O", 0.9524, 0.0998, 0.7561], ["Y", 0.8076, 0.8664, 0.8845], ["O", 0.2841, 0.4289, 0.6924], ["Y", 0.244, 0.475, 0.7839], ["O", 0.2875, 0.1146, 0.9626], ["Y", 0.4605, 0.6008, 0.7167], ["O", 0.0403, 0.6279, 0.9125], ["O", 0.0702, 0.0898, 0.7015], ["O", 0.4033, 0.3135, 0.9099], ["O", 0.681, 0.2263, 0.7069], ["Y", 0.2877, 0.782, 0.7255], ["Nb", 0.5448, 0.8252, 0.7691], ["Y", 0.6984, 0.6031, 0.933], ["O", 0.4953, 0.9586, 0.7546], ["O", 0.7486, 0.4914, 0.8985], ["Nb", 0.2172, 0.6857, 0.9344], ["O", 0.8226, 0.9327, 0.8337], ["Nb", 0.1595, 0.4638, 0.6693], ["O", 0.6815, 0.2775, 0.8368], ["Y", 0.2058, 0.2475, 0.7329], ["O", 0.6308, 0.7121, 0.7979], ["O", 0.2708, 0.0327, 0.9082], ["Y", 0.9523, 0.1194, 0.6664], ["Y", 0.3325, 0.4597, 0.9314], ["O", 0.8725, 0.688, 0.9609], ["O", 0.3528, 0.8315, 0.91], ["O", 0.1658, 0.3248, 0.9584], ["Y", 0.8668, 0.9214, 0.726], ["O", 0.6062, 0.5598, 0.6923], ["O", 0.5204, 0.0162, 0.9598], ["Y", 0.8648, 0.4188, 0.9352], ["O", 0.1707, 0.8481, 0.6427], ["O", 0.1495, 0.7863, 0.8613], ["Nb", 0.2345, 0.1747, 0.891], ["O", 0.7818, 0.5417, 0.806], ["O", 0.6632, 0.3543, 0.9583], ["Y", 0.5907, 0.1194, 0.8015], ["O", 0.4306, 0.7656, 0.8083], ["O", 0.0923, 0.8877, 0.8048], ["O", 0.6397, 0.3331, 0.6435], ["O", 0.3804, 0.0086, 0.8217], ["O", 0.0046, 0.484, 0.6434], ["O", 0.7987, 0.1675, 0.6446], ["Y", 0.9757, 0.1774, 0.9303], ["O", 0.8422, 0.2152, 0.9591], ["O", 0.9241, 0.3215, 0.9016], ["O", 0.5235, 0.2443, 0.775]]}, "definitions": "The barrier for holes is the channel's valence edge less the insulator's, and that for electrons is the insulator's conduction edge less the channel's. By our own rule, the glass's valence edge passes over one filled level for every 20 anions, which in oxides usually puts it 0.2 to 0.7 eV under the highest, and with nitrogen can put it further. Its conduction edge passes over up to as many empty levels that are spread over fewer than ten atoms.", "run_times": ["r²SCAN and HSE06 on the channel's crystal (4 atoms): 11 s on 16 vCPUs (Intel Xeon).", "melt, quench and vibrations of the glass with PET-MAD, 6 runs (97 atoms): 916 to 1,839 s each on 4 vCPUs (AMD EPYC, Intel Xeon).", "r²SCAN relaxation of the glass in the DFT code, 6 runs (97 atoms): 87 to 740 s each on 16 vCPUs (AMD EPYC, Intel Xeon).", "levels of the glass in the DFT code, once with HSE06 and twice with dielectric-dependent PBE0, 6 runs (97 atoms): 154 to 542 s each on 16 vCPUs (AMD EPYC, Intel Xeon).", "melt and quench of the insulator on the channel with PET-MAD, 10 runs (285 atoms): 639 to 1,618 s each on 16 vCPUs (AMD EPYC, Intel Xeon).", "r²SCAN relaxation of the stack in the DFT code, 10 runs (375 atoms): 324 to 1,164 s each on 16 vCPUs (AMD EPYC, Intel Xeon)."]}